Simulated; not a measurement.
{"formula": "RbBa2P5O15", "space_group": "Pc", "property": "relaxed structure and ground state", "method": {"name": "PBE", "program": "dft", "in_general": "The crystal is relaxed with density functional theory in a plane-wave PAW code, using PBE, a GGA functional, with spin. DFT starts from a learned potential's guess (PET-MAD or PET-OMat) where that lies near the starting structure, and from the starting structure too where the guess goes far. A few collinear magnetic orders are tried wherever a moment survives, and the relaxation keeps the starting symmetry unless such an order lowers it. All this is at 0 K, for perfectly ordered crystals, without zero-point energy, spin–orbit coupling, a Hubbard U or long-range dispersion forces."}, "values": {"volume_Å3_per_atom": 15.87, "density_g_per_cm3": 3.43, "formation_energy_eV_per_atom": -2.457, "band_gap_eV": 5.19, "least_direct_gap_eV": 5.21, "magnetic_order": "none"}, "structure": {"cell": {"a": 8.85, "b": 7.457, "c": 14.157, "beta": 128.61}, "sites": [["Rb", "2a", -0.0062, 0.1421, -0.0041], ["Ba", "2a", 0.1808, 0.3399, 0.3756], ["Ba", "2a", 0.592, 0.3636, 0.2904], ["P", "2a", 0.0927, 0.3919, 0.6071], ["P", "2a", 0.3914, 0.1533, 0.9841], ["P", "2a", 0.4195, 0.1583, 0.7857], ["P", "2a", 0.7625, 0.3429, 0.6194], ["P", "2a", 0.8056, 0.0504, 0.1847], ["O", "2a", 0.1961, 0.4564, 0.1967], ["O", "2a", 0.236, 0.2232, 0.6474], ["O", "2a", 0.2894, 0.0152, 0.4735], ["O", "2a", 0.3296, 0.2128, 0.854], ["O", "2a", 0.3654, 0.3161, 0.0364], ["O", "2a", 0.4365, 0.0405, 0.2817], ["O", "2a", 0.5768, 0.3523, 0.4916], ["O", "2a", 0.5871, 0.2797, 0.8293], ["O", "2a", 0.6182, 0.1141, 0.0525], ["O", "2a", 0.7699, 0.1628, 0.6859], ["O", "2a", 0.808, 0.1264, 0.2843], ["O", "2a", 0.8212, 0.493, 0.7067], ["O", "2a", 0.9331, 0.2974, 0.6106], ["O", "2a", 0.976, 0.0897, 0.1894], ["O", "2a", 0.9998, 0.4308, 0.4767]], "relaxed_in": "PBE", "starting_structure": "a measured one from the Crystallography Open Database", "before_relaxation": {"space_group": "Pc", "cell": {"a": 8.681, "b": 7.312, "c": 13.837, "beta": 128.5}, "sites": [["Rb", "2a", 0, 0.1419, 0], ["Ba", "2a", 0.1846, 0.3415, 0.3802], ["Ba", "2a", 0.5922, 0.3731, 0.2901], ["P", "2a", 0.092, 0.395, 0.6084], ["P", "2a", 0.3895, 0.158, 0.984], ["P", "2a", 0.4145, 0.1497, 0.7819], ["P", "2a", 0.761, 0.3446, 0.6209], ["P", "2a", 0.8058, 0.0506, 0.1867], ["O", "2a", 0.1997, 0.4541, 0.1991], ["O", "2a", 0.2359, 0.2261, 0.6442], ["O", "2a", 0.291, 0.0118, 0.4781], ["O", "2a", 0.3274, 0.2117, 0.851], ["O", "2a", 0.3575, 0.3255, 0.0327], ["O", "2a", 0.4195, 0.0506, 0.2748], ["O", "2a", 0.5796, 0.3578, 0.4915], ["O", "2a", 0.5911, 0.2612, 0.8286], ["O", "2a", 0.6195, 0.1222, 0.0555], ["O", "2a", 0.7635, 0.1626, 0.6838], ["O", "2a", 0.8168, 0.1234, 0.2912], ["O", "2a", 0.8184, 0.4955, 0.7093], ["O", "2a", 0.9381, 0.2991, 0.6175], ["O", "2a", 0.9764, 0.0848, 0.1891], ["O", "2a", 0.9928, 0.4389, 0.4768]]}}, "measured": ["Measured at 173 K: a = 8.681 Å, b = 7.312 Å, c = 13.837 Å and β = 128.50° (Zhao et al., Journal of the American Chemical Society, 2014; COD 4121993). The relaxed volume is 6.2% larger. In the measured cell, the relaxed fractional coordinates put every atom within 0.15 Å of its measured place."], "notes_on_the_results": {"notes": ["Relaxed RbBa₂P₅O₁₅: space group Pc, 46 atoms in the primitive cell, 15.87 Å³ per atom, 3.43 g/cm³", "Neighbours: Rb has 10 O at 2.87 to 3.54 Å [2 more O at 3.84 to 3.88 Å]. Ba1 and Ba2 have 8 O at 2.64 to 3.13 Å [more O from 3.58 Å]. P1, P2, P3, P4 and P5 have 4 O at 1.50 to 1.65 Å. O1, O5 and O15 have 1 P at 1.51 Å, 2 Ba at 2.76 to 3.13 Å and 1 Rb at 3.20 to 3.24 Å. O2 and O10 have 2 P at 1.62 to 1.65 Å (128 to 138° apart) and 1 Rb at 3.30 to 3.52 Å. O3, O8 and O14 have 1 P at 1.50 Å, 1 Ba at 2.65 to 2.78 Å and 1 Rb at 2.87 to 3.06 Å. O4, O9 and O13 have 2 P at 1.61 to 1.64 Å (131 to 142° apart). O6 has 1 P at 1.50 Å, 1 Ba at 2.74 Å and 1 Rb at 3.54 Å. O7 and O12 have 1 P at 1.50 to 1.51 Å and 2 Ba at 2.79 to 3.11 Å. O11 has 1 P at 1.51 Å, 2 Ba at 2.64 and 3.13 Å and 1 Rb at 3.09 Å. The shortest Ba–P distance is 3.43 Å and Rb–P 3.63 Å.", "Formation energy: −2.457 eV per atom, from bcc Rb (space group Im-3m), bcc Ba (space group Im-3m), black P (space group Cmce; measured enthalpies usually start from red P or else from white P, which lies higher) and O₂ molecules.", "Magnetism: no moments survive from a start with parallel spins.", "Band gap (PBE): 5.19 eV, indirect, from the zone-boundary point k = (0.5, 0.5, 0) to Γ. The least direct gap is 5.21 eV, at Γ. Here k is in the reciprocal axes of the conventional cell."]}, "run_times": {"this_calculation": ["The learned potential PET-MAD, first guess at the structure, which DFT may not use (46 atoms): 21 s on 4 vCPUs (AMD EPYC).", "PBE single point, 2 runs (46 atoms): 23 s (60 k-points) and 31 s (18 k-points, spin-polarised) on 16 vCPUs.", "PBE relaxation (46 atoms, 18 k-points, 9 steps): 42 s on 16 vCPUs (Intel Xeon).", "PBE single point with band energies, 2 runs (46 atoms, 18 k-points): 20 s (bands at 21 k-points) and 65 s (bands at 60 k-points) on 16 vCPUs.", "Together these used 50 vCPU-minutes."]}}